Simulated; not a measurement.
{"series": "The resistivity of foreign atoms between the sites of Nb", "what_changes": "the foreign element", "about": "These values are gathered from the members' own records, and the series may have further members that aren't given here. A pair of members is compared in the methods that have both. The methods disagree on it if two put it in opposite orders, each by more than any stated margin, and it's otherwise too close to tell if one is within that margin. Signs are counted likewise. A percentage is null where the mean size is within the margin. Agreement between methods doesn't show that they're right.", "quantities": [{"quantity": "the added resistivity in the dilute limit, in µΩ·cm per at.%, as a mean over directions", "methods_and_checks": ["The cold residual resistivity of a lone relaxed defect, by plane-wave PAW DFT, with no spin–orbit coupling. This method passed its lab check on elemental metals. The main method differed from the measured residual resistivities of 67 solutes and vacancies, in 12 elemental metals, by 30% on average, where our limit for passing is 35%. The 6 vacancies were off by a factor of 1.6 on average (5 too high), and the 12 solutes in cobalt by a factor of 1.6 on average (11 too low). The worst was a magnetic solute, too low by a factor of 4.9 in r²SCAN, but within a quarter in three other functionals. The main method differed from 6 less certain values, among them Ru's only two, by a factor of 2.3 on average. We found no measurement for Rh, Ir or a compound."], "members": [{"member": "H", "r²SCAN": 0.709, "PBEsol": 0.665, "RPBE": 0.7, "LAK": 0.781}, {"member": "B", "r²SCAN": 6.25, "PBEsol": 5.85, "RPBE": 6.1, "LAK": 6.88}, {"member": "C", "r²SCAN": 5.36, "PBEsol": 5.06, "RPBE": 5.24, "LAK": 5.85}, {"member": "N", "r²SCAN": 4.82, "PBEsol": 4.56, "RPBE": 4.73, "LAK": 5.26}, {"member": "O", "r²SCAN": 4.66, "PBEsol": 4.41, "RPBE": 4.58, "LAK": 5.1}, {"member": "F", "r²SCAN": 5.22, "PBEsol": 4.97, "RPBE": 5.19, "LAK": 5.72}, {"member": "P", "r²SCAN": 8.76, "PBEsol": 8.18, "RPBE": 8.59, "LAK": 9.73}, {"member": "S", "r²SCAN": 7.83, "PBEsol": 7.31, "RPBE": 7.67, "LAK": 8.7}, {"member": "Cl", "r²SCAN": 7.5, "PBEsol": 7.02, "RPBE": 7.37, "LAK": 8.33}], "agreement": {"margin": 0.1, "all methods": {"on_each_member's_sign": {"agree": 9, "disagree": 0}, "on_each_pair's_order": {"agree": 35, "disagree": 0, "too_close_to_tell": 1}}, "PBEsol against r²SCAN": {"on_each_member's_sign": {"agree": 9, "disagree": 0}, "on_each_pair's_order": {"agree": 35, "disagree": 0, "too_close_to_tell": 1}, "mean_difference": -0.343, "mean_absolute_difference_as_percent_of_the_mean_size": 6.0, "mean_absolute_difference_in_changes_between_members_as_percent_of_their_mean_size": 7.4}, "RPBE against r²SCAN": {"on_each_member's_sign": {"agree": 9, "disagree": 0}, "on_each_pair's_order": {"agree": 35, "disagree": 0, "too_close_to_tell": 1}, "mean_difference": -0.104, "mean_absolute_difference_as_percent_of_the_mean_size": 1.8, "mean_absolute_difference_in_changes_between_members_as_percent_of_their_mean_size": 2.5}, "LAK against r²SCAN": {"on_each_member's_sign": {"agree": 9, "disagree": 0}, "on_each_pair's_order": {"agree": 36, "disagree": 0}, "mean_difference": 0.582, "mean_absolute_difference_as_percent_of_the_mean_size": 10.3, "mean_absolute_difference_in_changes_between_members_as_percent_of_their_mean_size": 12.1}}}]}